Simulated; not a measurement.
{"formula": "Zn2(SeO4)(TeO3)", "space_group": "P2_1", "property": "electric field gradients and quadrupole couplings", "method": {"name": "r²SCAN", "program": "dft", "known_error": "In our tests on 74 crystals, 83 quadrupole couplings of various elements lay typically 10% from the measured ones, and within 25% four times in five, though small ones can be far off."}, "notes": ["The gradients are for atoms at rest. Vzz is the tensor's principal value of largest size. A coupling is the size of eQVzz/h, for the isotope's tabulated quadrupole moment Q (Stone, IAEA, INDC(NDS)-0833, 2021). A site's number counts its element's sites in the structure's order.", "Spin–orbit coupling is left out, which can move the gradients at and beside Te. In our tests it moved some heavy elements' by next to nothing, and Bi's in Bi₂Se₃ by over half.", "The remaining notes are on the crystal's structure and ground state.", "The gap in r²SCAN is typically 20 to 30% too narrow, by our tests."], "caution": "Some of these results are doubtful; see the notes after them.", "values": {"sites": {"Zn1": {"Vzz_1e21_V_per_m2": 5.68, "asymmetry": 0.32, "Vzz_axis": "at 84° to its shortest bond (to O)", "isotope": "67Zn", "quadrupole_coupling_size_MHz": 16.7, "highest_NQR_line_MHz": 4.93}, "Zn2": {"Vzz_1e21_V_per_m2": 6.29, "asymmetry": 0.83, "Vzz_axis": "towards a neighbouring O", "isotope": "67Zn", "quadrupole_coupling_size_MHz": 18.5, "highest_NQR_line_MHz": 5.04}, "Te": {"Vzz_1e21_V_per_m2": -49.3, "asymmetry": 0.14}, "Se": {"Vzz_1e21_V_per_m2": -1.57, "asymmetry": 0.58}, "O1": {"Vzz_1e21_V_per_m2": 10.5, "asymmetry": 0.92, "isotope": "17O", "quadrupole_coupling_size_MHz": 6.52, "highest_NQR_line_MHz": 1.75}, "O2": {"Vzz_1e21_V_per_m2": 10.5, "asymmetry": 0.65, "isotope": "17O", "quadrupole_coupling_size_MHz": 6.49, "highest_NQR_line_MHz": 1.82}, "O3": {"Vzz_1e21_V_per_m2": 17.7, "asymmetry": 0.22, "isotope": "17O", "quadrupole_coupling_size_MHz": 11.0, "highest_NQR_line_MHz": 3.26}, "O4": {"Vzz_1e21_V_per_m2": 8.44, "asymmetry": 0.71, "isotope": "17O", "quadrupole_coupling_size_MHz": 5.22, "highest_NQR_line_MHz": 1.45}, "O5": {"Vzz_1e21_V_per_m2": 18.0, "asymmetry": 0.18, "isotope": "17O", "quadrupole_coupling_size_MHz": 11.1, "highest_NQR_line_MHz": 3.31}, "O6": {"Vzz_1e21_V_per_m2": 17.2, "asymmetry": 0.16, "isotope": "17O", "quadrupole_coupling_size_MHz": 10.6, "highest_NQR_line_MHz": 3.17}, "O7": {"Vzz_1e21_V_per_m2": 17.3, "asymmetry": 0.2, "isotope": "17O", "quadrupole_coupling_size_MHz": 10.7, "highest_NQR_line_MHz": 3.18}}}, "structure": {"cell": {"a": 5.189, "b": 8.184, "c": 7.206, "beta": 101.9}, "sites": [["Zn", "2a", 0.0084, 0, 0.2441], ["Zn", "2a", 0.4587, 0.1928, 0.0202], ["Te", "2a", 0.0083, 0.9157, 0.8284], ["Se", "2a", 0.4568, 0.2977, 0.5766], ["O", "2a", 0.1806, 0.7109, 0.8498], ["O", "2a", 0.2142, 0.3762, 1.0005], ["O", "2a", 0.2378, 0.8493, 0.4312], ["O", "2a", 0.2478, 1.0015, 0.0438], ["O", "2a", 0.2902, 0.4601, 0.616], ["O", "2a", 0.31, 0.2241, 0.3665], ["O", "2a", 0.4605, 0.1536, 0.7381]], "relaxed_in": "r²SCAN", "starting_structure": "a calculated one from the Open Quantum Materials Database"}, "ground_state": {"method": "r²SCAN", "program": "dft", "energy_above_hull_meV_per_atom": 38, "magnetic_order": "none"}, "notes_on_the_results": {"notes": ["Where the asymmetry is near 1, Vzz's sign and axis say little."]}, "run_times": {"this_property": ["r²SCAN single point with electric field gradients (22 atoms, 126 k-points): 18 s on 16 vCPUs (AMD EPYC)."]}}